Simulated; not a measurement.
{"formula": "ScAlCO", "space_group": "P6_3mc", "property": "piezoelectric response", "method": {"name": "r²SCAN, from the Berry phases and stresses of strained cells, the Born charges and the vibrations at Γ, at 0 K", "program": "dft", "known_error": "In our tests of r²SCAN on three crystals like wurtzite, d₃₃ was 2 to 20% from the measured one, and a soft crystal's coefficients, or those whose electrons' and atoms' parts largely cancel, can be much further off."}, "notes": ["The coefficients are the independent ones of one domain, in Voigt's notation, with x along a and y in the plane of a and b. e is for a held strain, and d for a free crystal.", "The remaining notes are on the crystal's structure and ground state.", "The gap in r²SCAN is typically 20 to 30% too narrow, by our tests."], "values": {"largest_longitudinal_e_C_per_m2": 1.49, "largest_longitudinal_d_pC_per_N": 5.2, "largest_shear_d_pC_per_N": 6.1, "size_of_hydrostatic_d_pC_per_N": 0.7, "largest_longitudinal_g_mV_m_per_N": 40.6, "largest_thickness_coupling_k2_percent": 4.8, "largest_shear_thickness_coupling_k2_percent": 3.1, "largest_clamped_film_e31f_C_per_m2": 0.88, "largest_harvesting_figure_GPa": 6.3, "e_C_per_m2": {"e15": -0.24, "e31": -0.48, "e33": 1.49}, "d_pC_per_N": {"d15": -2.0, "d31": -2.2, "d33": 5.2}, "elastic_constants_GPa": {"C11": 362, "C12": 83.6, "C13": 101, "C33": 375, "C44": 116}}, "structure": {"cell": {"a": 3.244, "c": 10.176}, "sites": [["Sc", "2b", "1/3", "2/3", 0], ["Al", "2a", 0, 0, 0.2167], ["C", "2b", "1/3", "2/3", 0.6381], ["O", "2a", 0, 0, 0.3932]], "relaxed_in": "r²SCAN", "starting_structure": "a calculated one from the Materials Project"}, "ground_state": {"method": "r²SCAN", "program": "dft", "energy_above_hull_meV_per_atom": 0, "magnetic_order": "none"}, "notes_on_the_results": {"notes": ["The longitudinal e is largest in size along c, at +1.49 C/m². Of that, −0.29 comes from the electrons with the atoms held, and +1.78 from the atoms' shifts, to which the vibration at 411 cm⁻¹ (52% Sc, 21% C and 19% O, by kinetic energy) gives +1.13.", "A plate's most nearly longitudinal thickness vibration has a coupling k² of up to 4.8%, with the plate's normal along c. Along it, the static permittivity with the cell held is 13.3, and the stiffness against stretching is 375 GPa. A shear thickness vibration's k² is up to 3.1%, with the normal along any direction 33° from c.", "In a film that its substrate holds in the plane, the transverse coefficient e₃₁,f, which is the charge on its faces for a stretch in the plane, is up to 0.88 C/m² in size, with the film's normal along c. The harvesting figure e₃₁,f²/ε is up to 6.3 GPa, with the normal along c, where the film's relative permittivity is 13.9.", "In size, the largest longitudinal d is 5.2 pC/N, along c. The largest voltage coefficient g of a plate with electrodes on its faces, which is d over the free crystal's permittivity, both along its normal, is 40.6 mV m/N, along c. The largest shear coefficient of any cut is 6.1 pC/N in size, with the field along any direction 33° from c, and the shear in a plane that contains the field. The hydrostatic coefficient, which is the polarisation that an equal pressure on all sides gives, is 0.7 pC/N in size. For a field along the polar axis, in whichever sense gives the larger result, the least of the three principal strain coefficients is −2.2 pC/N."]}, "run_times": {"this_property": ["r²SCAN DFPT Γ-point phonons, permittivity and Born charges with their ground state (8 atoms, 243 k-points, 400-point k-mesh for the field's response in a reduced basis): 1.9 min on 16 vCPUs (Intel Xeon).", "r²SCAN single point with Berry-phase polarisation, 5 runs (8 atoms, 192 k-points): 5 to 19 s each on 4 vCPUs, summing to 52 s.", "Together these used 34 vCPU-minutes."]}}